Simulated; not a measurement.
{"formula": "C17H11Br2NO2", "space_group": "P-1", "property": "orbital make-up of the electronic states", "method": {"name": "r²SCAN+rVV10, with Löwdin's projections of the states", "program": "our DFT code", "known_error": "In our tests on 61 crystals, our DFT code and VASP agreed within 0.05 eV on a centre and 1 point on a share nine times in ten, but another choice of orbitals often changes a share by 10 to 60% of itself, and typically moves a centre by 0.1 eV, or by 0.3 for an early metal's d and 0.7 for a metal's p."}, "notes": ["Our DFT code projects the states on free atoms' orbitals, made orthogonal by Löwdin's method, and our own script averages over energy, so counts and shares are approximate.", "A shell's centre is the mean energy of the middle 80% of its filled states, over all its element's atoms, and its marks are the means around their 10% and 90% points. Its count includes its share of the bonds, so a formally empty shell has one too.", "Energies are from the valence-band top, and states are counted down to −12 eV. A shell may have gaps between its marks, so its centre is a mean and needn't be a level. Weight in a distant band can pull a mark far out, and the centre too.", "The shares of the highest filled and the lowest empty state are means over any states that are degenerate with them. Those within 0.3 eV can differ, since a flatter band nearby can outweigh that state.", "The rest of the states lies in shells that aren't named, such as most elements' outer s, or in no orbital, as between the atoms.", "These states are calculated without spin–orbit coupling, which would split Br 4p."], "caution": "Some of these results are doubtful; see the notes after them.", "values": {"filled_shells": {"C 2p": {"electrons_per_atom": 2.7, "centre_eV": -5.1, "lower_mark_eV": -9.4, "upper_mark_eV": -1.2}, "H 1s": {"electrons_per_atom": 0.7, "centre_eV": -5.86, "lower_mark_eV": -9.7, "upper_mark_eV": -2.9}, "O 2p": {"electrons_per_atom": 4.6, "centre_eV": -3.99, "lower_mark_eV": -7.2, "upper_mark_eV": -1.0}, "N 2p": {"electrons_per_atom": 3.1, "centre_eV": -5.67, "lower_mark_eV": -10.3, "upper_mark_eV": -0.8}, "Br 4p": {"electrons_per_atom": 5.0, "centre_eV": -2.67, "lower_mark_eV": -5.9, "upper_mark_eV": -1.3}}, "shares_within_0.3_eV_of_the_valence_band_top_percent": {"C 2p": 55, "Br 4p": 18, "N 2p": 16, "O 2p": 10, "H 1s": 1, "the rest": 1}, "shares_within_0.3_eV_of_the_conduction_band_bottom_percent": {"C 2p": 71, "O 2p": 20, "Br 4p": 4, "N 2p": 2, "the rest": 2}, "shares_of_the_highest_filled_state_percent": {"C 2p": 53, "Br 4p": 19, "N 2p": 16, "O 2p": 11, "H 1s": 1, "the rest": 1}, "shares_of_the_lowest_empty_state_percent": {"C 2p": 71, "O 2p": 19, "Br 4p": 5, "N 2p": 2, "the rest": 2}}, "structure": {"cell": {"a": 8.543, "b": 8.838, "c": 9.953, "alpha": 94.83, "beta": 97.95, "gamma": 106.27}, "sites": [["C", "2i", 0.0032, 0.2353, -0.0046], ["C", "2i", 0.0529, 0.1416, 0.2529], ["C", "2i", 0.0816, 0.8034, 0.7862], ["C", "2i", 0.1074, 0.7574, 0.9159], ["C", "2i", 0.1377, 0.1799, 0.0344], ["C", "2i", 0.1626, 0.1321, 0.1632], ["C", "2i", 0.1965, 0.4267, 0.6348], ["C", "2i", 0.2416, 0.4974, 0.5206], ["C", "2i", 0.3044, 0.0669, 0.2061], ["C", "2i", 0.2809, 0.4879, 0.7666], ["C", "2i", 0.3757, 0.6348, 0.5413], ["C", "2i", 0.4082, 0.129, 0.4575], ["C", "2i", 0.4143, 0.6262, 0.7886], ["C", "2i", 0.4478, 0.1706, 0.764], ["C", "2i", 0.4397, 0.7243, 0.3114], ["C", "2i", 0.4592, 0.7365, 0.4501], ["C", "2i", 0.4582, 0.6979, 0.6759], ["H", "2i", 0.0174, 0.7295, 0.1058], ["H", "2i", 0.072, 0.1049, 0.3535], ["H", "2i", 0.1659, 0.7965, 0.7152], ["H", "2i", 0.2139, 0.7179, 0.9487], ["H", "2i", 0.1727, 0.4469, 0.4198], ["H", "2i", 0.2219, 0.1702, 0.9641], ["H", "2i", 0.2581, 0.9476, 0.2343], ["H", "2i", 0.2425, 0.4296, 0.8531], ["H", "2i", 0.3745, 0.0597, 0.1232], ["H", "2i", 0.3376, 0.0868, 0.6995], ["H", "2i", 0.4787, 0.6751, 0.8914], ["O", "2i", 0.3123, 0.0111, 0.4879], ["O", "2i", 0.4724, 0.1761, 0.888], ["N", "2i", 0.4171, 0.1623, 0.3262], ["Br", "2i", 0.0114, 0.2418, 0.6079], ["Br", "2i", 0.2689, 0.5627, 0.198]], "relaxed_in": "r²SCAN+rVV10", "starting_structure": "a measured one from the Crystallography Open Database"}, "ground_state": {"method": "r²SCAN+rVV10", "program": "our DFT code", "energy_above_hull_meV_per_atom": 289, "magnetic_order": "none"}, "notes_on_the_results": {"notes": ["What a shell has below the lowest energy that is counted, as in the 2s bands of N, O and F, is left out, so its count can be short. That limit may run through a band here, so the marks and centres of N 2p may depend on it.", "The remaining notes are on the crystal's structure and ground state.", "Its volume ends 5% smaller than in the measured structure from which it began. The calculation leaves out thermal and zero-point expansion.", "In our tests on crystals of molecules, so narrow a gap in r²SCAN+rVV10 was typically 25 to 40% narrower than HSE06's, which may itself be too narrow."]}, "run_times": {"this_property": ["Our DFT code, r²SCAN+rVV10 single point with density of states (66 atoms, 3×3×3 k-mesh, 294-point k-mesh for the density of states): 2.3 min on 16 vCPUs (AMD EPYC)."]}}